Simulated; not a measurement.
{"formula": "LaAu6In2", "space_group": "Immm", "property": "plasma frequency and Fermi velocity", "method": {"name": "r²SCAN", "program": "The DFT code and BoltzTraP2 26.3.1", "known_error": "In our tests on 28 metals, its plasma frequencies missed the measured ones by 13% in the median and were mostly too high, most of all in the magnets Fe and FeSn, at 1.7 and 2.6 times the measured."}, "notes": ["BoltzTraP2 interpolated the bands from 10494 irreducible k-points. The sums over the Fermi surface are at 300 K, without spin–orbit coupling. The plasma frequency is Drude's, unscreened. All electrons are taken to have one mean free path λ, which isn't calculated. Correlations that make electrons heavier are left out."], "values": {"plasma_frequency_eV": 4.26, "rms_fermi_velocity_1e5_m_per_s": 6.76, "resistivity_times_mean_free_path_1e-16_ohm_m2": 19.5, "lowest_plasma_frequency_eV": 4.09, "highest_plasma_frequency_eV": 4.56, "resistivity_times_mean_free_path_along_best_axis_1e-16_ohm_m2": 16.7, "resistivity_times_mean_free_path_along_worst_axis_1e-16_ohm_m2": 22.5}, "structure": {"cell": {"a": 3.755, "b": 7.833, "c": 13.531}, "sites": [["La", "2a", 0, 0, 0], ["Au", "4h", 0, 0.175, 0.5], ["Au", "8l", 0, 0.3227, 0.3195], ["In", "4j", 0.5, 0, 0.3597]], "relaxed_in": "r²SCAN", "starting_structure": "a calculated one from the Alexandria database"}, "ground_state": {"method": "r²SCAN", "program": "dft", "energy_above_hull_meV_per_atom": 109, "magnetic_order": "none"}, "notes_on_the_results": {"notes": ["The plasma frequency is 4.56 eV along b, 4.13 along a and 4.09 along c, with a root mean square of 4.26. On their own k-mesh, these sums have 0.34 states per eV and atom at the Fermi level.", "The resistivity times λ is 16.7 × 10⁻¹⁶ Ω m² along b, 20.3 along a and 22.5 along c, with a harmonic mean of 19.5."]}, "run_times": {"this_property": ["r²SCAN single point with band energies (9 atoms, 225 k-points, bands at 77 k-points): 36 s on 4 vCPUs (Intel Xeon).", "r²SCAN single point with band energies, 23 runs (9 atoms, 225 k-points): from 14 s (bands at 636 k-points) to 82 s (bands at 1,049 k-points) on 16 vCPUs, summing to 13 min.", "BoltzTraP2, band interpolation and Boltzmann transport, 4 runs (9 atoms, 5 bands): from 6 s (77 irreducible k-points) to 17 s (1,272 irreducible k-points) on 4 vCPUs (AMD EPYC), summing to 47 s.", "BoltzTraP2, band interpolation and Boltzmann transport, 2 runs (9 atoms, 5 bands): 57 s (3,526 irreducible k-points) and 7.0 min (10,494 irreducible k-points) on 32 vCPUs (AMD EPYC).", "Together these used 7.7 vCPU-hours."]}}